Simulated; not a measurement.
{"formula": "Bi2FeGaO6", "space_group": "P1", "property": "relaxed structure and formation energy", "method": {"name": "r²SCAN+U (U = 2.5 eV on Fe)", "program": "dft", "known_error": "On oxides and halides with a U in our tests, it missed measured formation enthalpies by 0.03 eV per atom and volumes by 1% on average. Its competing phases and elements may have used any of our builds. Put on one zero, their energies agreed within 0.13 meV per atom in nine of ten, but about one magnetic run in fifty ended in another state."}, "notes": ["The values with spin–orbit coupling rest on a further run, with no atom moved and the spins started along c. All the others leave it out. In our tests on four compounds of Pb, formation energies lay 0.12 eV per atom below measured enthalpies on average without the coupling, and 0.03 below with it.", "The hull is built from a list of measured and predicted phases of these elements, in the same method. Most of those were relaxed by a learned potential and then loosely by DFT, which in a few left the potential's cell as it was.", "The energies of the metals with a U, and of O₂, F₂ and Cl₂, each have a shift that is fitted to measured formation enthalpies.", "A label such as Bi1 counts that element's sites, in the structure's order.", "Our list of phases has no other structure of this formula, so none was compared.", "Its gap is called direct or indirect in the zone of the magnetic cell, which is twice as large as the crystal's primitive cell and folds its bands.", "In our tests on oxides, the gap in r²SCAN with a U missed measured ones by 0.5 eV on average, and was about as often too wide as too narrow.", "With spin–orbit coupling a gap in r²SCAN+U is usually too narrow, so it needn't be nearer the real one than the gap without.", "r²SCAN+U can choose the wrong magnetic order, or give one to a crystal that really has none."], "structure": {"cell": {"a": 3.812, "b": 5.996, "c": 6.049, "alpha": 75.39, "beta": 87.4, "gamma": 87.63}, "sites": [["Bi", "1a", 0, 0, 0], ["Bi", "1a", -0.0485, 0.5078, 0.5097], ["Fe", "1a", 0.5426, 0.5333, 0.0449], ["Ga", "1a", 0.5436, 0.0289, 0.5475], ["O", "1a", 0.0449, 0.0831, 0.6183], ["O", "1a", 0.0405, 0.6066, 0.1032], ["O", "1a", 0.5599, 0.3389, 0.3614], ["O", "1a", 0.5432, 0.8669, 0.8722], ["O", "1a", 0.5854, 0.8196, 0.3733], ["O", "1a", 0.592, 0.3549, 0.8374]], "relaxed_in": "r²SCAN+U (U = 2.5 eV on Fe)", "before_relaxation": {"source": "a calculated one from the Materials Project", "space_group": "P1", "cell": {"a": 3.75, "b": 5.934, "c": 6.112, "alpha": 76.78, "beta": 88.37, "gamma": 88.68}, "sites": [["Bi", "1a", 0, 0, 0], ["Bi", "1a", 0.0021, 0.4912, 0.5024], ["Fe", "1a", 0.5471, 0.5173, 0.064], ["Ga", "1a", 0.5412, 0.0027, 0.5507], ["O", "1a", 0.041, 0.0736, 0.621], ["O", "1a", 0.0419, 0.5676, 0.1181], ["O", "1a", 0.5434, 0.3223, 0.3699], ["O", "1a", 0.5461, 0.8249, 0.869], ["O", "1a", 0.5683, 0.7954, 0.3682], ["O", "1a", 0.5701, 0.3013, 0.8777]]}}, "values": {"formation_energy_eV_per_atom": -1.644, "energy_above_hull_meV_per_atom": 20, "band_gap_eV": 2.55, "gap_is_direct": true, "least_direct_gap_eV": 2.55, "density_g_per_cm3": 7.95, "volume_Å3_per_atom": 13.36, "magnetic_order": "antiferromagnetic", "kind_of_order_is_decided_in_this_method": true, "net_moment_μB_per_formula_unit": 0.0, "formation_energy_with_spin_orbit_eV_per_atom": -1.551, "band_gap_with_spin_orbit_eV": 2.3, "dimensions_of_bonding": 3, "is_polar": true, "nearest_neighbours_Å": {"Ga–O": 1.83, "Fe–O": 1.84, "Bi–O": 2.18}, "neighbours": {"Bi1 and Bi2": "6 O at 2.18 to 2.71 Å [more O from 3.07 Å]", "Fe": "5 O at 1.84 to 2.03 Å [FeO₅ square pyramid]", "Ga": "5 O at 1.83 to 2.03 Å [GaO₅ square pyramid]", "O1": "2 Ga at 1.96 and 2.03 Å and 2 Bi at 2.24 and 2.48 Å", "O2": "2 Fe at 1.98 and 2.03 Å (144° apart) and 2 Bi at 2.28 and 2.39 Å", "O3": "1 Ga at 1.92 Å, 1 Fe at 1.98 Å and 2 Bi at 2.18 and 2.70 Å", "O4": "1 Ga at 1.96 Å, 1 Fe at 2.01 Å and 2 Bi at 2.19 and 2.36 Å", "O5": "1 Ga at 1.83 Å and 2 Bi at 2.29 and 2.71 Å", "O6": "1 Fe at 1.84 Å and 2 Bi at 2.36 and 2.59 Å"}, "shortest_distances_of_other_pairs_Å": {"Bi–Fe": 3.24, "Bi–Ga": 3.27, "Fe–Ga": 3.66, "Bi–Bi": 3.68, "Fe–Fe": 3.81, "Ga–Ga": 3.81}, "lowest_mixture_of_other_formulas": [{"formula": "Bi2O3", "space_group": "P2_1/c", "share_of_atoms": 0.375, "formation_energy_eV_per_atom": -1.373, "structure_is_from": "the Materials Project"}, {"formula": "Bi2Ga4O9", "space_group": "Pbam", "share_of_atoms": 0.375, "formation_energy_eV_per_atom": -1.929, "structure_is_from": "the Materials Project"}, {"formula": "Fe2O3", "space_group": "R-3c", "share_of_atoms": 0.25, "formation_energy_eV_per_atom": -1.703, "structure_is_from": "the Materials Project"}], "energy_above_that_mixture_meV_per_atom": 20}, "notes_on_the_results": {"notes": ["DFT reaches this structure both by itself and after a learned potential has taken the relaxation's first steps. No distortion of lower symmetry was looked for, except any that an order of spins or orbitals brings, so the crystal may be unstable against one.", "Through its 6 O, each Bi shares edges with 2 Bi, 2 Fe and 2 Ga, and corners with 2 Bi (Bi–O–Bi 102 to 114°), 1 Fe and 1 Ga. Through its 5 O, Fe shares edges with 4 Bi, and corners with 2 Bi, 2 Fe (Fe–O–Fe 144°) and 2 Ga. Through its 5 O, Ga shares edges with 4 Bi, and corners with 2 Bi, 2 Fe and 2 Ga (Ga–O–Ga 145°).", "The formation energy is relative to rhombohedral Bi, Fe's fitted energy, α-Ga and O₂'s fitted energy.", "Occupations of the d shells' natural orbitals, out of 1 for each spin, with U = 2.5 eV on Fe: Fe, majority 1.00 × 2, 0.99 × 3 and minority 0.24, 0.23, 0.16, 0.14, 0.07."]}, "run_times": {"relaxation_and_ground_state": ["r²SCAN+U single point, 3 runs (10 atoms, 72 k-points, spin-polarised): 13 to 34 s each on 4 vCPUs, summing to 63 s.", "r²SCAN+U single point (10 atoms, 288 k-points, spin-polarised): 28 s on 16 vCPUs (Intel Xeon).", "r²SCAN+U relaxation, 2 runs (10 atoms, spin-polarised, 10 steps): 31 s (72 k-points) and 35 s (48 k-points) on 4 vCPUs.", "r²SCAN+U single point, 6 runs (10 atoms, light settings): from 14 s (72 k-points) to 18 s (96 k-points, spin-polarised) on 4 vCPUs (AMD EPYC), summing to 92 s.", "r²SCAN+U single point, 9 runs (spin-polarised): from 8 s (20 atoms, 36 k-points, light settings) to 43 s (20 atoms, 150 k-points) on 16 vCPUs (AMD EPYC), summing to 2.2 min.", "r²SCAN+U relaxation (20 atoms, 48 k-points, spin-polarised, 6 steps): 27 s on 16 vCPUs (AMD EPYC).", "r²SCAN+U single point with band energies, 3 runs (20 atoms, spin-polarised): from 14 s (3×3×3 k-mesh, bands at 12 k-points) to 71 s (150 k-points, bands at 113 k-points) on 16 vCPUs (AMD EPYC), summing to 2.2 min.", "r²SCAN+U+SOC single point with band energies, 2 runs (20 atoms, 3×3×3 k-mesh): 45 s (bands at 12 k-points) and 52 s (with a search for the band edges over many further k-points) on 16 vCPUs (AMD EPYC).", "Together these used 2.1 vCPU-hours."]}}